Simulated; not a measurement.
{"formula": "Mn5Al8", "space_group": "R3m", "property": "shifts of the vibrations at Γ with pressure", "method": {"name": "harmonic modes at Γ, from force constants by displacements in r²SCAN, in cells with 2% less and more volume, with the shape and atoms relaxed, in the same magnetic order", "program": "The DFT code, with our own scripts for the modes and their slopes", "known_error": "In our only test on a metal, Sb, the slope was nearly twice the measured one, while in 14 insulators without moments, half of 62 measured slopes, all under 10 cm⁻¹ per GPa, were met within 0.4."}, "notes": ["A Grüneisen parameter is −d ln ν/d ln V, and a slope is that times the frequency over the bulk modulus, both at zero pressure and 0 K.", "In our tests, two codes' Grüneisen parameters differed by up to 0.15 for lines above 170 cm⁻¹, and mostly by up to 0.4 for those from 90 to 150, and none under 90 was compared. For a line near 90 cm⁻¹ that pressure softens fast, they were −5.9 and −4.4.", "In our tests on 20 non-magnetic metals in r²SCAN, 1.5 times the k-points along each axis changed the highest line's Grüneisen parameter by 3% or less in 18, and by 10 and 14% in the other two.", "The magnetic order lowers the symmetry, and so splits some lines. Their means are given.", "The k-points can move a metal's low modes far: in our tests a denser mesh raised one by half in one metal, and made a large imaginary one real in another.", "The remaining notes are on the crystal's structure and ground state.", "A real form can lie above another if it is made at high pressure or temperature. DFT can also misrank two forms, as r²SCAN puts rutile above anatase, and hcp Co above bcc.", "r²SCAN can give a metal moments that are too large, or that the real one lacks, and can choose the wrong order.", "r²SCAN's large moments on Mn made several metals' volumes over 5% too large in our tests."], "caution": "Some of these results are doubtful; see the notes after them.", "structure": {"cell": {"a": 12.85, "c": 7.892}, "sites": [["Mn", "3a", 0, 0, 0], ["Mn", "9b", 0.0783, 0.9217, 0.7699], ["Mn", "9b", 0.1162, 0.8838, 0.1015], ["Mn", "9b", 0.2153, 0.7847, 0.6253], ["Al", "3a", 0, 0, 0.5356], ["Al", "9b", 0.1175, 0.8825, 0.4487], ["Al", "9b", 0.2152, 0.7848, 0.2704], ["Al", "9b", 0.2612, 0.7388, 0.925], ["Al", "18c", 0.001, 0.3767, 0.5294]], "relaxed_in": "r²SCAN", "starting_structure": "a calculated one from the Materials Project"}, "values": {"highest_mode_slope_cm-1_per_GPa": 6.8, "highest_mode_gruneisen_parameter": 1.46, "least_gruneisen_parameter_of_modes_from_50_cm-1": 1.24, "modes": [{"frequency_cm-1": 89, "symmetry": "A2", "allowed_in": "neither Raman nor infrared", "gruneisen_parameter": 2.1, "slope_cm-1_per_GPa": 2.1, "kinetic_energy_and_motion": "Al 87%"}, {"frequency_cm-1": 91, "symmetry": "A1", "allowed_in": "Raman and infrared", "gruneisen_parameter": 1.6, "slope_cm-1_per_GPa": 1.7, "kinetic_energy_and_motion": "Al 51%, Mn 49%"}, {"frequency_cm-1": 113, "symmetry": "E", "allowed_in": "Raman and infrared", "gruneisen_parameter": 1.4, "slope_cm-1_per_GPa": 1.8, "kinetic_energy_and_motion": "Al 54%, Mn 46%"}, {"frequency_cm-1": 127, "symmetry": "E", "allowed_in": "Raman and infrared", "gruneisen_parameter": 1.4, "slope_cm-1_per_GPa": 2.0, "kinetic_energy_and_motion": "Al 54%, Mn 46%"}, {"frequency_cm-1": 144, "symmetry": "A1", "allowed_in": "Raman and infrared", "gruneisen_parameter": 1.6, "slope_cm-1_per_GPa": 2.6, "kinetic_energy_and_motion": "Al 56%, Mn 44%"}, {"frequency_cm-1": 153, "symmetry": "A2", "allowed_in": "neither Raman nor infrared", "gruneisen_parameter": 1.4, "slope_cm-1_per_GPa": 2.5, "kinetic_energy_and_motion": "Al 69%, Mn 31%"}, {"frequency_cm-1": 159, "symmetry": "E", "allowed_in": "Raman and infrared", "gruneisen_parameter": 1.7, "slope_cm-1_per_GPa": 3.2, "kinetic_energy_and_motion": "Al 66%, Mn 34%"}, {"frequency_cm-1": 162, "symmetry": "A2", "allowed_in": "neither Raman nor infrared", "gruneisen_parameter": 1.6, "slope_cm-1_per_GPa": 2.9, "kinetic_energy_and_motion": "Al 97%"}, {"frequency_cm-1": 167, "symmetry": "E", "allowed_in": "Raman and infrared", "gruneisen_parameter": 1.6, "slope_cm-1_per_GPa": 3.0, "kinetic_energy_and_motion": "Mn 55%, Al 45%"}, {"frequency_cm-1": 171, "symmetry": "E", "allowed_in": "Raman and infrared", "gruneisen_parameter": 1.43, "slope_cm-1_per_GPa": 2.8, "kinetic_energy_and_motion": "Mn 58%, Al 42%"}, {"frequency_cm-1": 173, "symmetry": "A1", "allowed_in": "Raman and infrared", "gruneisen_parameter": 1.24, "slope_cm-1_per_GPa": 2.5, "kinetic_energy_and_motion": "Mn 77%, Al 23%"}, {"frequency_cm-1": 180, "symmetry": "E", "allowed_in": "Raman and infrared", "gruneisen_parameter": 1.65, "slope_cm-1_per_GPa": 3.4, "kinetic_energy_and_motion": "Mn 58%, Al 42%"}, {"frequency_cm-1": 183, "symmetry": "A2", "allowed_in": "neither Raman nor infrared", "gruneisen_parameter": 1.56, "slope_cm-1_per_GPa": 3.3, "kinetic_energy_and_motion": "Mn 90%"}, {"frequency_cm-1": 186, "symmetry": "E", "allowed_in": "Raman and infrared", "gruneisen_parameter": 1.39, "slope_cm-1_per_GPa": 3.0, "kinetic_energy_and_motion": "Mn 71%, Al 29%"}, {"frequency_cm-1": 187, "symmetry": "A1", "allowed_in": "Raman and infrared", "gruneisen_parameter": 1.56, "slope_cm-1_per_GPa": 3.4, "kinetic_energy_and_motion": "Al 54%, Mn 46%"}, {"frequency_cm-1": 192, "symmetry": "E", "allowed_in": "Raman and infrared", "gruneisen_parameter": 1.51, "slope_cm-1_per_GPa": 3.4, "kinetic_energy_and_motion": "Mn 83%, Al 17%"}, {"frequency_cm-1": 194, "symmetry": "A1", "allowed_in": "Raman and infrared", "gruneisen_parameter": 1.58, "slope_cm-1_per_GPa": 3.5, "kinetic_energy_and_motion": "Mn 60%, Al 40%"}, {"frequency_cm-1": 204, "symmetry": "E", "allowed_in": "Raman and infrared", "gruneisen_parameter": 1.61, "slope_cm-1_per_GPa": 3.8, "kinetic_energy_and_motion": "Al 58%, Mn 42%"}, {"frequency_cm-1": 205, "symmetry": "A1", "allowed_in": "Raman and infrared", "gruneisen_parameter": 1.57, "slope_cm-1_per_GPa": 3.7, "kinetic_energy_and_motion": "Mn 76%, Al 24%"}, {"frequency_cm-1": 209, "symmetry": "E", "allowed_in": "Raman and infrared", "gruneisen_parameter": 1.59, "slope_cm-1_per_GPa": 3.8, "kinetic_energy_and_motion": "Mn 55%, Al 45%"}, {"frequency_cm-1": 213, "symmetry": "E", "allowed_in": "Raman and infrared", "gruneisen_parameter": 1.6, "slope_cm-1_per_GPa": 3.9, "kinetic_energy_and_motion": "Mn 59%, Al 41%"}, {"frequency_cm-1": 217, "symmetry": "A1", "allowed_in": "Raman and infrared", "gruneisen_parameter": 1.71, "slope_cm-1_per_GPa": 4.3, "kinetic_energy_and_motion": "Mn 71%, Al 29%"}, {"frequency_cm-1": 218, "symmetry": "E", "allowed_in": "Raman and infrared", "gruneisen_parameter": 1.71, "slope_cm-1_per_GPa": 4.3, "kinetic_energy_and_motion": "Mn 53%, Al 47%"}, {"frequency_cm-1": 224, "symmetry": "A2", "allowed_in": "neither Raman nor infrared", "gruneisen_parameter": 1.48, "slope_cm-1_per_GPa": 3.8, "kinetic_energy_and_motion": "Mn 83%, Al 17%"}, {"frequency_cm-1": 229, "symmetry": "E", "allowed_in": "Raman and infrared", "gruneisen_parameter": 1.65, "slope_cm-1_per_GPa": 4.4, "kinetic_energy_and_motion": "Al 55%, Mn 45%"}, {"frequency_cm-1": 231, "symmetry": "A1", "allowed_in": "Raman and infrared", "gruneisen_parameter": 1.47, "slope_cm-1_per_GPa": 3.9, "kinetic_energy_and_motion": "Al 54%, Mn 46%"}, {"frequency_cm-1": 234, "symmetry": "A2", "allowed_in": "neither Raman nor infrared", "gruneisen_parameter": 1.52, "slope_cm-1_per_GPa": 4.1, "kinetic_energy_and_motion": "Mn 57%, Al 43%"}, {"frequency_cm-1": 235, "symmetry": "E", "allowed_in": "Raman and infrared", "gruneisen_parameter": 1.54, "slope_cm-1_per_GPa": 4.2, "kinetic_energy_and_motion": "Mn 63%, Al 37%"}, {"frequency_cm-1": 256, "symmetry": "A1", "allowed_in": "Raman and infrared", "gruneisen_parameter": 1.53, "slope_cm-1_per_GPa": 4.5, "kinetic_energy_and_motion": "Mn 65%, Al 35%"}, {"frequency_cm-1": 258, "symmetry": "E", "allowed_in": "Raman and infrared", "gruneisen_parameter": 1.46, "slope_cm-1_per_GPa": 4.3, "kinetic_energy_and_motion": "Al 61%, Mn 39%"}, {"frequency_cm-1": 265, "symmetry": "E", "allowed_in": "Raman and infrared", "gruneisen_parameter": 1.71, "slope_cm-1_per_GPa": 5.2, "kinetic_energy_and_motion": "Al 66%, Mn 34%"}, {"frequency_cm-1": 273, "symmetry": "A2", "allowed_in": "neither Raman nor infrared", "gruneisen_parameter": 2.0, "slope_cm-1_per_GPa": 6.3, "kinetic_energy_and_motion": "Al 98%"}, {"frequency_cm-1": 274, "symmetry": "E", "allowed_in": "Raman and infrared", "gruneisen_parameter": 1.95, "slope_cm-1_per_GPa": 6.2, "kinetic_energy_and_motion": "Al 87%"}, {"frequency_cm-1": 281, "symmetry": "A1", "allowed_in": "Raman and infrared", "gruneisen_parameter": 1.47, "slope_cm-1_per_GPa": 4.8, "kinetic_energy_and_motion": "Al 83%, Mn 17%"}, {"frequency_cm-1": 286, "symmetry": "E", "allowed_in": "Raman and infrared", "gruneisen_parameter": 1.55, "slope_cm-1_per_GPa": 5.1, "kinetic_energy_and_motion": "Al 71%, Mn 29%"}, {"frequency_cm-1": 296, "symmetry": "A2", "allowed_in": "neither Raman nor infrared", "gruneisen_parameter": 1.43, "slope_cm-1_per_GPa": 4.9, "kinetic_energy_and_motion": "Al 87%"}, {"frequency_cm-1": 296, "symmetry": "A1", "allowed_in": "Raman and infrared", "gruneisen_parameter": 1.45, "slope_cm-1_per_GPa": 5.0, "kinetic_energy_and_motion": "Al 78%, Mn 22%"}, {"frequency_cm-1": 298, "symmetry": "A1", "allowed_in": "Raman and infrared", "gruneisen_parameter": 1.58, "slope_cm-1_per_GPa": 5.4, "kinetic_energy_and_motion": "Al 75%, Mn 25%"}, {"frequency_cm-1": 300, "symmetry": "E", "allowed_in": "Raman and infrared", "gruneisen_parameter": 1.73, "slope_cm-1_per_GPa": 6.0, "kinetic_energy_and_motion": "Al 93%"}, {"frequency_cm-1": 321, "symmetry": "A1", "allowed_in": "Raman and infrared", "gruneisen_parameter": 1.36, "slope_cm-1_per_GPa": 5.0, "kinetic_energy_and_motion": "Al 75%, Mn 25%"}, {"frequency_cm-1": 327, "symmetry": "E", "allowed_in": "Raman and infrared", "gruneisen_parameter": 1.43, "slope_cm-1_per_GPa": 5.4, "kinetic_energy_and_motion": "Al 85%"}, {"frequency_cm-1": 330, "symmetry": "E", "allowed_in": "Raman and infrared", "gruneisen_parameter": 1.54, "slope_cm-1_per_GPa": 5.9, "kinetic_energy_and_motion": "Al 88%"}, {"frequency_cm-1": 343, "symmetry": "A1", "allowed_in": "Raman and infrared", "gruneisen_parameter": 1.53, "slope_cm-1_per_GPa": 6.1, "kinetic_energy_and_motion": "Al 86%"}, {"frequency_cm-1": 346, "symmetry": "A2", "allowed_in": "neither Raman nor infrared", "gruneisen_parameter": 1.51, "slope_cm-1_per_GPa": 6.1, "kinetic_energy_and_motion": "Al 92%"}, {"frequency_cm-1": 349, "symmetry": "E", "allowed_in": "Raman and infrared", "gruneisen_parameter": 1.53, "slope_cm-1_per_GPa": 6.2, "kinetic_energy_and_motion": "Al 90%"}, {"frequency_cm-1": 357, "symmetry": "E", "allowed_in": "Raman and infrared", "gruneisen_parameter": 1.54, "slope_cm-1_per_GPa": 6.4, "kinetic_energy_and_motion": "Al 90%"}, {"frequency_cm-1": 381, "symmetry": "E", "allowed_in": "Raman and infrared", "gruneisen_parameter": 1.53, "slope_cm-1_per_GPa": 6.8, "kinetic_energy_and_motion": "Al 96%"}, {"frequency_cm-1": 383, "symmetry": "A1", "allowed_in": "Raman and infrared", "gruneisen_parameter": 1.58, "slope_cm-1_per_GPa": 7.0, "kinetic_energy_and_motion": "Al 97%"}, {"frequency_cm-1": 387, "symmetry": "E", "allowed_in": "Raman and infrared", "gruneisen_parameter": 1.49, "slope_cm-1_per_GPa": 6.7, "kinetic_energy_and_motion": "Al 94%"}, {"frequency_cm-1": 404, "symmetry": "A1", "allowed_in": "Raman and infrared", "gruneisen_parameter": 1.46, "slope_cm-1_per_GPa": 6.8, "kinetic_energy_and_motion": "Al 96%"}], "bulk_modulus_GPa": 86, "percent_change_of_axes_for_1_percent_of_volume": {"a": 0.33, "c": 0.35}}, "ground_state": {"method": "r²SCAN", "program": "dft", "energy_above_hull_meV_per_atom": 107, "magnetic_order": "ferrimagnetic"}, "notes_on_the_results": {"notes": ["If it's really a metal, free electrons largely hide the infrared lines.", "A separate calculation of its harmonic spectrum, by frozen waves, found no imaginary mode at its own wavevectors.", "The remaining notes are on the crystal's structure and ground state.", "Another structure of this formula, one built by analogy with a form of Fe₅Al₈, in space group I-43m, lies 95 meV per atom below the crystal.", "A non-collinear magnetic order, of which none was calculated, is likely to be lower.", "In its magnetic order, a distortion strains the crystal by up to 0.8% and shifts atoms by up to 0.05 Å, which is averaged out in the structure that is given."]}, "run_times": {"this_property": ["r²SCAN relaxation in a fixed cell, 7 runs (26 atoms, 256 k-points, spin-polarised): from 2.3 min (3 steps) to 4.8 min (5 steps) on 16 vCPUs (AMD EPYC), summing to 24 min.", "r²SCAN finite-difference Γ-point phonons with their ground state, 3 runs (26 atoms, 256 k-points, spin-polarised): 2.6 to 2.8 h each on 16 vCPUs (AMD EPYC), summing to 7.9 h.", "Together these used 133 vCPU-hours."]}}